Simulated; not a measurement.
{"formula": "C26H26N2O3S", "space_group": "P1", "property": "effective masses", "method": {"name": "r²SCAN+rVV10 without spin–orbit coupling or phonons, as the bare bands' conductivity masses, averaged over each edge's carriers at 300 K", "program": "The DFT code and BoltzTraP2 26.3.1"}, "notes": ["A carrier's mass is the harmonic mean over directions.", "The distance to the next band is the least at one k-point, among the states within 0.1 eV of the edge.", "A density-of-states mass gives the effective density of states at 300 K, and can lie under the conductivity mass where a band isn't parabolic.", "Values are capped at 50 mₑ. A heavier mass is only rough, and the interpolation's noise can make it far too light.", "Coordinates of k are in the reciprocal axes of the conventional cell."], "caution": "The crystal's structure or ground state is in some doubt; see the notes after the results.", "structure": {"cell": {"a": 7.67, "b": 8.07, "c": 9.746, "alpha": 67.15, "beta": 72.6, "gamma": 85.22}, "sites": [["C", "1a", 0, 0, 0], ["C", "1a", 0.0213, 0.3618, 0.396], ["C", "1a", 0.1681, 0.9137, 0.0122], ["C", "1a", 0.2974, 0.8718, 0.9009], ["C", "1a", 0.3437, 0.4592, 0.526], ["C", "1a", 0.3816, 0.2758, 0.1315], ["C", "1a", 0.429, 0.6237, 0.4941], ["C", "1a", 0.4432, 0.3249, 0.8528], ["C", "1a", 0.447, 0.3158, 0.5148], ["C", "1a", 0.4632, 0.7865, 0.9236], ["C", "1a", 0.5164, 0.7445, 0.0601], ["C", "1a", 0.585, 0.7392, 0.8049], ["C", "1a", 0.6156, 0.6419, 0.456], ["C", "1a", 0.6402, 0.3294, 0.4746], ["C", "1a", 0.6746, 0.6578, 0.0736], ["C", "1a", 0.6621, 0.1732, 0.9943], ["C", "1a", 0.7264, 0.4947, 0.4466], ["C", "1a", 0.7159, 0.103, 0.1326], ["C", "1a", 0.7496, 0.1825, 0.4638], ["C", "1a", 0.7418, 0.6518, 0.8247], ["C", "1a", 0.7799, 0.1488, 0.8602], ["C", "1a", 0.8808, 0.0224, 0.1328], ["C", "1a", 0.9193, 0.507, 0.4075], ["C", "1a", 0.9368, 0.1983, 0.4249], ["C", "1a", 0.9427, 0.0644, 0.8639], ["C", "1a", 0.9515, 0.5138, 0.9816], ["H", "1a", -0.0114, 0.4349, 0.9092], ["H", "1a", 0.0269, 0.0461, 0.7596], ["H", "1a", 0.0619, 0.6115, 0.9475], ["H", "1a", 0.1688, 0.3727, 0.3654], ["H", "1a", 0.1916, 0.8799, 0.1246], ["H", "1a", 0.1958, 0.4483, 0.5606], ["H", "1a", 0.2771, 0.8993, 0.7884], ["H", "1a", 0.2735, 0.3654, 0.1004], ["H", "1a", 0.3346, 0.419, 0.8632], ["H", "1a", 0.3208, 0.1448, 0.2173], ["H", "1a", 0.3838, 0.1892, 0.5365], ["H", "1a", 0.4347, 0.7792, 0.1565], ["H", "1a", 0.4536, 0.3332, 0.1852], ["H", "1a", 0.3917, 0.2142, 0.8357], ["H", "1a", 0.554, 0.3966, 0.7497], ["H", "1a", 0.5525, 0.7706, 0.6968], ["H", "1a", 0.6263, 0.1105, 0.2392], ["H", "1a", 0.6789, 0.7693, 0.4316], ["H", "1a", 0.6813, 0.0582, 0.4865], ["H", "1a", 0.7202, 0.6231, 0.1758], ["H", "1a", 0.7409, 0.1937, 0.7538], ["H", "1a", 0.8394, 0.6144, 0.7365], ["H", "1a", 0.9229, 0.9736, 0.2384], ["H", "1a", 0.9244, 0.425, 0.1036], ["H", "1a", 0.9861, 0.6315, 0.3873], ["H", "1a", 1.0201, 0.0852, 0.4165], ["O", "1a", 0.144, 0.7347, 0.6515], ["O", "1a", 0.2103, 0.8499, 0.3692], ["O", "1a", 0.4006, 0.949, 0.4871], ["N", "1a", 0.5043, 0.2618, 0.9909], ["N", "1a", 0.7847, 0.6088, 0.9591], ["S", "1a", 0.284, 0.8053, 0.5015]], "relaxed_in": "r²SCAN+rVV10", "starting_structure": "a measured one from the Crystallography Open Database"}, "values": {"electron_mass_mₑ": 12, "electron_masses_by_direction_mₑ": {"at 2° from a": 5.0, "at 10° from the normal to the ac plane": 23, "at 13° from the normal to the ab plane": "over 50"}, "electron_density_of_states_mass_mₑ": 10, "effective_density_of_conduction_states_at_300_K_per_cm3": 8e+20, "conduction_bottom_at": "zone-boundary point k = (0, 0.5, 0.5)", "distance_to_the_next_conduction_band_eV": 0.78, "hole_mass_mₑ": 18, "hole_masses_by_direction_mₑ": {"at 2° from a": 6.3, "at 5° from b": "over 50", "at 4° from the normal to the ab plane": "over 50"}, "hole_density_of_states_mass_mₑ": 12, "effective_density_of_valence_states_at_300_K_per_cm3": 1.1e+21, "valence_top_at": "zone-boundary point k = (0.5, 0, 0)", "distance_to_the_next_valence_band_eV": 0.8}, "ground_state": {"method": "r²SCAN+rVV10", "program": "dft", "energy_above_hull_meV_per_atom": 177, "magnetic_order": "none"}, "notes_on_the_results": {"notes": ["Electrons, whose edge lies at the zone-boundary point k = (0, 0.5, 0.5): 5.03 mₑ at 2° from a, 22.6 at 10° from the normal to the ac plane and 81 at 13° from the normal to the ab plane, with a harmonic mean of 11.7. Their density-of-states mass, with all bands and valleys, is 10.1 mₑ. At the edge's own wavevector, the next band lies 0.89 eV higher. Among the states within 0.1 eV of the edge, that vertical distance falls to about 0.78 eV.", "Holes, whose edge lies at the zone-boundary point k = (0.5, 0, 0): 6.35 mₑ at 2° from a, 100 at 5° from b and 250 at 4° from the normal to the ab plane, with a harmonic mean of 17.5. Their density-of-states mass, with all bands and valleys, is 12.1 mₑ. At the edge's own wavevector, the next band lies 1.00 eV lower. Among the states within 0.1 eV of the edge, that vertical distance falls to about 0.80 eV.", "The remaining notes are on the crystal's structure and ground state.", "Its volume ends 6% smaller than in the measured structure from which it began. The calculation leaves out thermal and zero-point expansion.", "In our tests on crystals of molecules, so narrow a gap in r²SCAN+rVV10 was typically 25 to 40% narrower than HSE06's, which may itself be too narrow."], "on_the_method": {"known_error": "We have no test on crystals of molecules or on bands as narrow as its electrons' and holes', whose masses depend strongly on the functional, and whose real carriers often hop as small polarons."}}, "run_times": {"this_property": ["r²SCAN+rVV10 single point with band energies, 5 runs (58 atoms, 18 k-points): from 11 s (bands at 1 k-point) to 91 s (bands at 320 k-points) on 16 vCPUs (AMD EPYC), summing to 4.6 min.", "BoltzTraP2, band interpolation and Boltzmann transport (58 atoms, 2 bands, 320 irreducible k-points): 2 s on 4 vCPUs (AMD EPYC).", "Together these used 73 vCPU-minutes."]}}